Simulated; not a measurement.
{"formula": "CsCoF3", "space_group": "C2/m", "property": "magnetic ground state among collinear orders", "method": {"name": "r²SCAN+U (U = 2.3 eV on Co)", "program": "dft", "known_error": "On oxides and halides with a U in our tests, it told rightly whether a magnet has a net moment or is an antiferromagnet in 158 of 184, missed measured ordered moments by 0.3 μB on average, and gave an order to 10 of 11 that really have none. Its competing phases and elements may have used one too. Put on one zero, their energies agreed within 0.13 meV per atom in nine of ten, but about one magnetic run in fifty ended in another state."}, "notes": ["The moments are spins alone, and a site's is that within a sphere whose radius is about 0.4 of its atom's shortest bond.", "A label such as Co1 counts that element's sites, in the structure's order.", "In our tests on five chlorides and bromides, the gap in r²SCAN with a U was up to 1.5 eV too narrow. We have tested no fluoride, whose gap may be several eV too narrow.", "With a U, an order of the d orbitals can distort a crystal far more than it really does."], "caution": "Some of these results are doubtful; see the notes after them.", "structure": {"cell": {"a": 10.745, "b": 6.199, "c": 8.303, "beta": 115.33}, "sites": [["Cs", "2a", 0, 0, 0], ["Cs", "4i", 0.2129, 0, 0.64], ["Co", "2d", 0, 0.5, 0.5], ["Co", "4i", 0.3774, 0, 0.1335], ["F", "2b", 0, 0.5, 0], ["F", "4e", 0.25, 0.25, 0], ["F", "4i", 0.2964, 0, 0.3203], ["F", "8j", 0.0114, 0.2841, 0.3215]], "relaxed_in": "r²SCAN+U (U = 2.3 eV on Co)", "starting_structure": "a measured one from the Crystallography Open Database"}, "values": {"magnetic_order": "antiferromagnetic", "kind_of_order_is_decided_in_this_method": true, "net_moment_μB_per_formula_unit": 0.0, "site_moments_μB": {"Co1": [2.64, -2.64], "Co2": [2.64, -2.64], "F4": [0.06, -0.06], "F3": [0.06, -0.06]}, "list_of_orders": [{"order": "the ground state's order (spins opposed in none of the Co1–Co2 pairs at 2.75 Å, all of the Co2–Co2 pairs at 4.11 Å and none of the Co1–Co2 pairs at 6.78 Å)", "energy_meV_per_magnetic_atom": -14.4}, {"order": "spins opposed in half of the Co1–Co2 pairs at 2.75 Å, all of the Co2–Co2 pairs at 4.11 Å and half of the Co1–Co2 pairs at 6.78 Å", "energy_meV_per_magnetic_atom": -10.2}, {"order": "spins opposed in none of the Co1–Co2 pairs at 2.75 Å, 2/3 of the Co2–Co2 pairs at 4.11 Å and half of the Co1–Co2 pairs at 6.78 Å", "energy_meV_per_magnetic_atom": -9.8}, {"order": "parallel spins", "energy_meV_per_magnetic_atom": 0}]}, "ground_state": {"method": "r²SCAN+U", "program": "dft", "energy_above_hull_meV_per_atom": 0}, "notes_on_the_results": {"notes": ["By their coarse meshes of k-points, the list's energies can be several meV off.", "The crystal's structure is within 0.1 Å of space group R-3m.", "The crystal's relaxation began in space group R-3m with 15 atoms in the primitive cell, and didn't keep that symmetry.", "Spins are parallel out to 2.75 Å, and opposed in all of the Co2–Co2 pairs at 4.10 Å and in none at 5.50 Å. The spins form (001) layers 2.0 to 2.8 Å apart, three up and three down. The pairs that F bridges at over 140° are Co–F–Co at 4.10 Å (180°), all opposed.", "This is the lowest state found from 15 collinear starts. The list's distances and energies, per Co, are from rougher runs with fewer k-points, on the structure relaxed from parallel spins. With the two compared states relaxed and with the full k-points, this state lies 14.5 meV per Co below parallel spins. The list leaves out further states, from −9.6 up.", "The electrons with a U may settle in several states, and this is the lowest that a search found in this cell. The orbitals with a U have less symmetry than the starting structure, and the atoms were free to follow. A run that starts from free atoms' orbitals, with high parallel spins, ends instead in a metal. That lies 67 meV per atom above the lowest state that a search of the orbitals finds, with both on a starting guess that a learned potential had relaxed and DFT hadn't."]}}